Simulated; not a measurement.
{"formula": "Zr4Pd2O", "space_group": "Fd-3m", "property": "phonon spectrum", "method": {"name": "harmonic phonons by finite displacements in r²SCAN", "program": "Our DFT code for the forces and phonopy 4.13 for the interpolation, with our own scripts for the force constants and sums", "known_error": "In our tests of r²SCAN, 11 of 136 crystals with a measured structure had an imaginary mode, and in 7 crystals whose lowest mode was at 20i to 73i cm⁻¹, VASP's lay within 9 cm⁻¹ of it."}, "notes": ["The force constants are from frozen waves at 3 distinct wavevectors, on a superlattice that is at least 17 Å across.", "The electrons are smeared by 0.15 eV, which weakens any anomaly that comes from the Fermi surface.", "The zone's boundary is listed only where a wave doubles the cell.", "The k-points can move a metal's low modes far: in our tests a denser mesh raised one by half in one metal, and made a large imaginary one real in another.", "The spectrum is that of this magnetic state, and weak moments that the real metal lacks could hide an instability.", "The dispersion's lines are in the reciprocal axes of the conventional cell, and run from Γ up to the wave that doubles the primitive cell. A point with * is interpolated, which is least sure for the lowest branches, and can make a real mode imaginary.", "A negative frequency is an imaginary one."], "caution": "Some of these results are doubtful; see the notes after them.", "values": {"has_imaginary_modes": true, "most_imaginary_frequency_cm-1": -69, "most_imaginary_at": "L", "highest_frequency_cm-1": 372, "optical_frequencies_at_gamma_cm-1": [-51, -51, -28, -28, -28, 29, 29, 29, 46, 88, 88, 88, 89, 89, 89, 91, 91, 91, 101, 101, 103, 103, 109, 109, 109, 110, 115, 115, 115, 119, 119, 119, 121, 121, 132, 132, 132, 153, 153, 153, 157, 157, 157, 168, 168, 168, 183, 183, 183, 187, 188, 188, 190, 191, 191, 191, 193, 196, 196, 196, 198, 198, 198, 200, 200, 200, 217, 217, 217, 360, 360, 360, 362, 362, 362, 364, 366, 366, 366, 372, 372], "frequencies_at_zone_boundary_cm-1": {"L": [-69, -69, -34, -12, 23, 23, 36, 36, 48, 56, 56, 56, 58, 58, 81, 87, 87, 90, 91, 91, 92, 92, 97, 102, 105, 105, 105, 105, 113, 113, 115, 119, 119, 121, 125, 134, 135, 135, 136, 141, 141, 143, 149, 149, 163, 163, 163, 167, 167, 172, 172, 178, 182, 182, 182, 185, 185, 186, 186, 190, 191, 194, 194, 198, 200, 200, 206, 209, 209, 223, 223, 223, 358, 360, 360, 360, 361, 365, 366, 366, 366, 366, 372, 372], "X": [-60, -60, -37, -37, 25, 25, 38, 38, 43, 43, 50, 50, 73, 73, 86, 86, 90, 90, 94, 94, 98, 98, 98, 98, 99, 99, 106, 106, 109, 109, 110, 110, 122, 122, 126, 126, 139, 139, 140, 140, 144, 144, 156, 156, 159, 159, 164, 164, 165, 165, 180, 180, 180, 180, 180, 180, 183, 183, 188, 188, 192, 192, 197, 197, 197, 197, 207, 207, 208, 208, 232, 232, 358, 358, 361, 361, 363, 363, 364, 364, 367, 367, 371, 371]}, "dispersion_cm-1": {"(ζ, 0, 0)": {"ζ = 0": [-51, -51, -28, -28, -28, 0, 0, 0, 29, 29, 29, 46, 88, 88, 88, 89, 89, 89, 91, 91, 91, 101, 101, 103, 103, 109, 109, 109, 110, 115, 115, 115, 119, 119, 119, 121, 121, 132, 132, 132, 153, 153, 153, 157, 157, 157, 168, 168, 168, 183, 183, 183, 187, 188, 188, 190, 191, 191, 191, 193, 196, 196, 196, 198, 198, 198, 200, 200, 200, 217, 217, 217, 360, 360, 360, 362, 362, 362, 364, 366, 366, 366, 372, 372], "ζ = 1/2*": [-54, -47, -47, -34, -34, 18, 18, 28, 28, 34, 60, 60, 76, 78, 84, 84, 88, 88, 93, 95, 96, 96, 96, 99, 101, 103, 103, 109, 113, 113, 113, 115, 116, 122, 125, 131, 131, 134, 134, 142, 143, 143, 152, 158, 158, 159, 165, 172, 172, 177, 180, 180, 181, 182, 184, 184, 185, 187, 189, 191, 191, 191, 197, 197, 197, 202, 204, 207, 207, 211, 225, 225, 359, 361, 361, 361, 362, 362, 364, 366, 366, 368, 371, 372], "ζ = 1": [-60, -60, -37, -37, 25, 25, 38, 38, 43, 43, 50, 50, 73, 73, 86, 86, 90, 90, 94, 94, 98, 98, 98, 98, 99, 99, 106, 106, 109, 109, 110, 110, 122, 122, 126, 126, 139, 139, 140, 140, 144, 144, 156, 156, 159, 159, 164, 164, 165, 165, 180, 180, 180, 180, 180, 180, 183, 183, 188, 188, 192, 192, 197, 197, 197, 197, 207, 207, 208, 208, 232, 232, 358, 358, 361, 361, 363, 363, 364, 364, 367, 367, 371, 371]}, "(ζ, ζ, 0)": {"ζ = 0": [-51, -51, -28, -28, -28, 0, 0, 0, 29, 29, 29, 46, 88, 88, 88, 89, 89, 89, 91, 91, 91, 101, 101, 103, 103, 109, 109, 109, 110, 115, 115, 115, 119, 119, 119, 121, 121, 132, 132, 132, 153, 153, 153, 157, 157, 157, 168, 168, 168, 183, 183, 183, 187, 188, 188, 190, 191, 191, 191, 193, 196, 196, 196, 198, 198, 198, 200, 200, 200, 217, 217, 217, 360, 360, 360, 362, 362, 362, 364, 366, 366, 366, 372, 372], "ζ = 1/2*": [-59, -54, -48, -45, -31, 24, 32, 35, 47, 52, 58, 59, 67, 79, 81, 83, 85, 88, 89, 91, 95, 96, 97, 102, 103, 104, 104, 108, 109, 113, 114, 116, 116, 118, 125, 134, 135, 137, 137, 141, 142, 146, 148, 154, 158, 160, 162, 167, 171, 175, 175, 178, 180, 181, 181, 183, 186, 186, 189, 190, 190, 191, 195, 196, 202, 202, 206, 208, 208, 217, 224, 228, 359, 359, 360, 361, 362, 362, 365, 365, 366, 369, 370, 371], "ζ = 1": [-60, -60, -37, -37, 25, 25, 38, 38, 43, 43, 50, 50, 73, 73, 86, 86, 90, 90, 94, 94, 98, 98, 98, 98, 99, 99, 106, 106, 109, 109, 110, 110, 122, 122, 126, 126, 139, 139, 140, 140, 144, 144, 156, 156, 159, 159, 164, 164, 165, 165, 180, 180, 180, 180, 180, 180, 183, 183, 188, 188, 192, 192, 197, 197, 197, 197, 207, 207, 208, 208, 232, 232, 358, 358, 361, 361, 363, 363, 364, 364, 367, 367, 371, 371]}, "(ζ, ζ, ζ)": {"ζ = 0": [-51, -51, -28, -28, -28, 0, 0, 0, 29, 29, 29, 46, 88, 88, 88, 89, 89, 89, 91, 91, 91, 101, 101, 103, 103, 109, 109, 109, 110, 115, 115, 115, 119, 119, 119, 121, 121, 132, 132, 132, 153, 153, 153, 157, 157, 157, 168, 168, 168, 183, 183, 183, 187, 188, 188, 190, 191, 191, 191, 193, 196, 196, 196, 198, 198, 198, 200, 200, 200, 217, 217, 217, 360, 360, 360, 362, 362, 362, 364, 366, 366, 366, 372, 372], "ζ = 1/4*": [-59, -59, -33, -19, -19, 24, 24, 24, 34, 34, 36, 57, 76, 76, 82, 83, 90, 90, 92, 93, 93, 95, 95, 103, 103, 106, 106, 108, 111, 116, 116, 118, 118, 118, 120, 129, 129, 134, 138, 138, 146, 148, 148, 153, 158, 158, 169, 169, 173, 177, 181, 181, 181, 183, 183, 186, 187, 187, 187, 192, 194, 194, 196, 197, 198, 198, 204, 208, 208, 220, 220, 220, 360, 360, 360, 361, 361, 363, 363, 366, 367, 367, 372, 372], "ζ = 1/2": [-69, -69, -34, -12, 23, 23, 36, 36, 48, 56, 56, 56, 58, 58, 81, 87, 87, 90, 91, 91, 92, 92, 97, 102, 105, 105, 105, 105, 113, 113, 115, 119, 119, 121, 125, 134, 135, 135, 136, 141, 141, 143, 149, 149, 163, 163, 163, 167, 167, 172, 172, 178, 182, 182, 182, 185, 185, 186, 186, 190, 191, 194, 194, 198, 200, 200, 206, 209, 209, 223, 223, 223, 358, 360, 360, 360, 361, 365, 366, 366, 366, 366, 372, 372]}}, "density_of_states": {"bin_width_cm-1": 20, "percent_of_modes": [1, 3, 3, 4, 10, 13, 7, 7, 9, 15, 6, 2, 0, 0, 0, 0, 0, 3, 12], "percent_imaginary": 6.2}, "mean_frequency_cm-1": null, "zero_point_energy_meV_per_atom": null, "vibrational_entropy_J_per_K_mol_atoms": null, "isochoric_heat_capacity_J_per_K_mol_atoms": null}, "structure": {"origin_choice": 2, "cell": {"a": 12.502}, "sites": [["Zr", "16c", 0, 0, 0], ["Zr", "48f", 0.4435, 0.125, 0.125], ["Pd", "32e", 0.2156, 0.2156, 0.2156], ["O", "16d", 0.5, 0.5, 0.5]], "relaxed_in": "r²SCAN", "starting_structure": "a measured one from the Crystallography Open Database"}, "ground_state": {"method": "r²SCAN", "program": "our DFT code", "energy_above_hull_meV_per_atom": 3, "magnetic_order": "ferromagnetic", "kind_of_order_is_decided_in_this_method": false}, "notes_on_the_results": {"notes": ["The imaginary modes weren't calculated again with more k-points, although too few can make one where the bands are steep.", "There are imaginary modes at 3 of the 3 wavevectors that were calculated. The lowest calculated mode is 69i cm⁻¹ at L. It has 72% of its kinetic energy on Pd and 28% on Zr. Pd moves furthest. So in r²SCAN the crystal would distort at 0 K, but that functional can invent such a mode in a magnetic metal. In our test it gave a stable ferromagnet (hcp Co) a mode of about 250i cm⁻¹ in two codes, where PBEsol has a real one at 266 cm⁻¹.", "The sums over the modes don't count as values, since they need every mode to be real. With every imaginary mode, which is 6.2% of all, taken as a real one of the same size, the sums over the zone give a mean frequency of 163 cm⁻¹, a zero-point energy of 30.4 meV per atom, and at 298 K an entropy of 36.7 and a heat capacity of 23.3 J/(K·mol of atoms). The lowest gap in the spectrum runs from 232 to 357 cm⁻¹.", "The forces are those of its calculated ferromagnetic order at 0 K.", "The remaining notes are on the crystal's structure and ground state.", "The magnetic order is undecided, since the lowest states are too close to rank with confidence. DFT often gives a metal weak moments that the real one lacks, so this one's may not be real."]}, "run_times": {"this_property": ["Our DFT code, r²SCAN single point, 9 runs (28 atoms, 6×6×6 k-mesh, spin-polarised): 42 s to 7.2 min each on 16 vCPUs (AMD EPYC), summing to 52 min.", "Our DFT code, r²SCAN single point, 17 runs (56 atoms, 108 k-points, spin-polarised): 6.9 to 13 min each on 32 vCPUs (AMD EPYC), summing to 2.5 h.", "phonopy, phonon spectrum and thermal properties from given force constants (28 atoms): 2 s on 4 vCPUs (AMD EPYC).", "phonopy, phonon density of states from given force constants (28 atoms): 2 s on 4 vCPUs (AMD EPYC).", "phonopy, phonon dispersion from given force constants (28 atoms): 2 s on 4 vCPUs (AMD EPYC).", "Together these used 93 vCPU-hours."]}}